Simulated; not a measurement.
{"material": "amorphous SiO₂/largely crystalline HfO₂ with an oxide layer of 75% Be and 25% Ca", "family": "dipole layers between amorphous silica and largely crystalline hafnia", "design": {"dopant": "Be", "codopant": "Ca", "share": 25}, "added_cations_1e14_per_cm2": {"Be": 5.44, "Ca": 1.81}, "method": "Learned potentials made this structure. NEP89 quenched the two films, and PET-MAD relaxed them, and then, with every mass set to 25 u, melted the middle of the stack at 5000 K, held it at 3200 K for 4.5 ps, cooled it to 1400 K in 9 ps and then to 100 K, and relaxed it. r²SCAN at 500 eV (PAW, Γ point, dipole correction) then relaxed it for up to 12 steps, towards 0.12 eV/Å. Atoms tagged 0 stayed where the potentials put them, and those tagged 2 moved as one body. The undoped stacks' and crystalline oxides' values were calculated beforehand in the DFT code, with the same PAW files. A threshold shift is the vacuum step of a blank, which is the same stack with a layer of HfO₂, less this stack's.", "check_against_measurements": "This method missed its check: for six elements, differences between mean shifts were 0.32 V off, where 0.25 was allowed and predicting no change gives 0.44. That supports a large change's direction, and not its size. The other quantities are unchecked. No measured shift was compared for Be. No measured shift was compared for Ca.", "limits": "There is no silicon channel, gate metal or fixed charge, and the layer was put at the interface by hand. The potentials have no explicit long-range electrostatics. PET-MAD's energies favour large dipoles more than r²SCAN's do, so it probably exaggerates differences between layers. The slab's free faces can set its gap. The melt's height is fixed by an assumed volume for each oxide, which the added thickness mostly repeats.", "note": "This is one small glass. Its step scatters from glass to glass by 0.6 to 1.2 V, depending on the layer, so only the mean of many is a prediction. A state's shares are as the DFT code divides it among the atoms, and another division would give other shares.", "zero_of_the_shifts": "The blank only adds HfO₂ to HfO₂, which should shift nothing, yet its vacuum step lies 0.26 ± 0.05 V from that of the stack with no layer, for an unknown cause. So the zero of these shifts is unsure by about that much, and those from the blank were mostly more negative than the measured ones. This layer's mean shift is negative from the blank and positive from the stack with no layer, so the calculation doesn't show which way it moves a threshold.", "threshold_shift_of_all_cells_V": {"mean": -0.222, "standard_error": 0.069, "cells": 128, "mean_from_the_stack_with_no_layer": 0.042}, "r2SCAN": {"vacuum_step_hafnia_less_silica_eV": -1.261, "slab_gap_eV": 4.209, "highest_filled_state_shares": {"O": 0.95, "Si": 0.02, "Hf": 0.02, "Ca": 0.0, "Be": 0.02}, "lowest_empty_state_shares": {"O": 0.39, "Si": 0.0, "Hf": 0.6, "Ca": 0.0, "Be": 0.0}, "threshold_shift_V": 0.714, "largest_force_left_eV_per_angstrom": 0.074, "dopants": {"Be": {"effective_coordination_number": 2.93, "oxygen_bond_angstrom": 1.566, "share_of_its_oxygens_on_Si": 0.44, "share_of_its_oxygens_on_Hf": 0.62}, "Ca": {"effective_coordination_number": 3.75, "oxygen_bond_angstrom": 2.337, "share_of_its_oxygens_on_Si": 0.62, "share_of_its_oxygens_on_Hf": 0.62}}, "Si_O_Si_bridges": 41, "oxygens_on_one_Si": 14, "O_O_bonds": 0}, "structure_from_the_learned_potentials": {"cell_angstrom": [10.5, 10.5, 28.0], "elements": "O O Si Si O O O O O Si O O O Si Si Si O O Si O Si O O Si O Si O Si O O O O O O O Si Si O Si O Si Si Si O O O Si Si O Si O O O O Si O O Si O O O O O O Si O O O O O Si O Hf O O O O Hf Hf Hf O O O O O Hf O Hf O Hf O O O O Hf Hf O O Hf O O O Hf Hf Hf O O O O Hf O O Hf O O Hf Hf O O O O O O O O Hf O Hf O O O O Hf O O O Hf Hf O Hf O O Hf O Ca O O Be Ca O O Be Be Be O O Be Be O O", "tags": "0101110001010011111010110011101101100000001000010100000110111011010100112212122211112121211122221212111212221122211211221221111211121221222112121111111111111111", "positions_angstrom": [[4.548, 9.423, 6.28], [9.906, 3.551, 9.362], [1.286, 8.733, 8.889], [0.684, 2.551, 9.78], [4.364, 2.222, 14.016], [3.706, 0.318, 10.344], [8.358, 1.677, 8.45], [8.595, 7.397, 7.744], [8.01, 4.345, 7.556], [4.365, 6.765, 10.212], [7.079, 8.586, 5.791], [0.285, 1.74, 11.097], [4.397, 6.359, 8.667], [4.321, 5.8, 7.171], [6.069, 7.872, 12.127], [4.247, 1.156, 15.284], [8.69, 8.552, 10.01], [6.949, 4.45, 13.269], [0.092, 6.762, 12.914], [0.946, 1.65, 8.432], [9.329, 7.285, 9.173], [2.76, 8.645, 8.202], [5.987, 1.334, 9.723], [3.632, 3.709, 14.11], [8.089, 6.135, 5.564], [7.242, 4.876, 6.211], [7.717, 7.816, 12.538], [4.361, 1.639, 9.73], [3.5, 8.064, 10.586], [6.336, 0.711, 5.308], [5.652, 9.386, 12.164], [3.671, 5.474, 10.891], [6.229, 2.314, 7.348], [8.046, 8.601, 15.447], [2.863, 3.898, 12.701], [0.662, 1.818, 6.822], [0.393, 9.435, 6.214], [3.767, 2.085, 8.282], [6.037, 2.273, 5.75], [2.039, 2.406, 6.246], [8.977, 3.139, 8.019], [6.831, 1.205, 8.348], [2.929, 9.529, 10.992], [0.237, 0.528, 5.916], [6.647, 10.227, 7.727], [4.456, 2.57, 5.609], [3.451, 2.866, 6.865], [8.787, 8.71, 11.614], [1.895, 8.942, 5.773], [3.138, 3.992, 11.127], [9.952, 2.892, 6.737], [6.951, 3.549, 5.239], [3.434, 4.455, 7.147], [9.718, 8.455, 5.621], [8.378, 7.651, 6.156], [4.274, 2.871, 10.771], [1.874, 3.592, 10.168], [3.227, 8.516, 6.628], [8.577, 10.248, 12.033], [0.106, 5.43, 12.002], [2.666, 9.633, 12.533], [3.613, 6.975, 6.3], [4.739, 4.812, 14.56], [5.406, 6.795, 13.134], [6.135, 9.835, 6.23], [8.96, 5.936, 9.913], [0.512, 7.299, 9.066], [10.214, 8.06, 11.978], [0.296, 9.447, 7.828], [5.799, 5.492, 6.605], [6.064, 5.581, 13.993], [1.459, 9.574, 10.232], [1.464, 0.106, 21.232], [5.299, 8.861, 20.752], [9.26, 3.384, 18.387], [0.096, 0.11, 22.704], [0.452, 9.994, 13.743], [9.302, 1.856, 22.332], [1.464, 7.106, 21.23], [9.302, 8.855, 22.334], [6.258, 5.334, 17.142], [0.115, 1.958, 14.423], [0.677, 9.134, 16.643], [1.106, 1.84, 17.038], [5.344, 7.109, 22.71], [7.391, 7.165, 17.02], [8.156, 0.106, 22.76], [5.024, 5.508, 18.707], [2.576, 1.856, 20.948], [10.476, 5.227, 18.581], [3.936, 3.754, 18.453], [4.135, 2.063, 16.652], [0.097, 7.109, 22.705], [8.156, 3.607, 22.759], [4.049, 8.855, 22.336], [6.713, 7.107, 21.237], [7.056, 6.421, 15.012], [0.049, 5.362, 20.747], [0.892, 0.359, 15.536], [7.824, 1.857, 20.948], [9.221, 0.192, 18.839], [8.61, 8.484, 18.148], [7.62, 3.758, 17.314], [1.464, 3.607, 21.231], [4.962, 8.882, 18.694], [8.156, 7.106, 22.761], [5.345, 0.108, 22.709], [7.825, 5.358, 20.947], [2.518, 3.743, 15.243], [5.172, 1.893, 18.495], [7.827, 8.856, 20.948], [5.345, 3.608, 22.711], [4.048, 5.356, 22.337], [0.747, 7.116, 18.989], [1.219, 3.528, 19.105], [4.049, 1.855, 22.337], [9.982, 1.036, 12.746], [8.885, 5.78, 17.434], [0.05, 8.861, 20.748], [5.298, 5.361, 20.753], [3.931, 7.135, 18.438], [0.096, 3.608, 22.703], [2.904, 3.607, 22.759], [1.46, 7.363, 13.604], [2.874, 0.309, 15.254], [10.455, 1.738, 18.71], [6.457, 3.623, 19.117], [6.714, 0.106, 21.237], [6.655, 10.336, 19.137], [6.768, 1.821, 17.236], [6.478, 7.098, 19.079], [2.904, 0.106, 22.759], [7.266, 10.33, 16.206], [0.049, 1.861, 20.746], [2.578, 8.857, 20.944], [1.233, 0.094, 19.154], [9.3, 5.356, 22.333], [6.713, 3.607, 21.237], [5.298, 1.862, 20.753], [2.374, 3.427, 17.174], [9.58, 6.695, 14.19], [2.903, 7.106, 22.758], [0.088, 9.001, 18.558], [2.576, 5.357, 20.946], [0.773, 6.97, 15.758], [8.31, 3.397, 15.447], [5.873, 7.118, 10.68], [9.89, 5.16, 10.722], [6.288, 0.868, 12.614], [4.159, 0.165, 18.584], [9.044, 0.736, 15.917], [9.143, 2.08, 15.07], [8.054, 9.692, 18.991], [1.526, 8.922, 13.215], [8.276, 2.027, 13.378], [6.061, 8.816, 17.033], [7.832, 3.445, 13.944], [8.17, 7.419, 14.336], [5.708, 0.386, 15.063], [1.255, 5.143, 17.08]]}, "structure_after_r2SCAN": {"cell_angstrom": [10.5, 10.5, 28.0], "elements": "O O Si Si O O O O O Si O O O Si Si Si O O Si O Si O O Si O Si O Si O O O O O O O Si Si O Si O Si Si Si O O O Si Si O Si O O O O Si O O Si O O O O O O Si O O O O O Si O Hf O O O O Hf Hf Hf O O O O O Hf O Hf O Hf O O O O Hf Hf O O Hf O O O Hf Hf Hf O O O O Hf O O Hf O O Hf Hf O O O O O O O O Hf O Hf O O O O Hf O O O Hf Hf O Hf O O Hf O Ca O O Be Ca O O Be Be Be O O Be Be O O", "tags": "0101110001010011111010110011101101100000001000010100000110111011010100112212122211112121211122221212111212221122211211221221111211121221222112121111111111111111", "positions_angstrom": [[4.548, 9.423, 6.28], [9.897, 3.511, 9.407], [1.286, 8.733, 8.889], [0.63, 2.436, 9.836], [4.251, 1.863, 14.074], [3.73, 0.303, 10.391], [8.358, 1.677, 8.45], [8.595, 7.397, 7.744], [8.01, 4.345, 7.556], [4.296, 6.67, 10.23], [7.079, 8.586, 5.791], [0.152, 1.572, 11.09], [4.397, 6.359, 8.667], [4.321, 5.8, 7.171], [6.079, 7.55, 12.227], [4.133, 0.763, 15.318], [8.667, 8.452, 10.042], [7.028, 4.129, 13.266], [0.122, 6.538, 12.878], [0.946, 1.65, 8.432], [9.334, 7.23, 9.167], [2.76, 8.645, 8.202], [5.983, 1.31, 9.716], [3.662, 3.411, 14.187], [8.089, 6.135, 5.564], [7.242, 4.876, 6.211], [7.727, 7.494, 12.518], [4.364, 1.63, 9.735], [3.525, 8.036, 10.56], [6.336, 0.711, 5.308], [5.64, 9.057, 12.304], [3.473, 5.427, 10.864], [6.229, 2.314, 7.348], [8.011, 8.202, 15.601], [2.948, 3.758, 12.777], [0.662, 1.818, 6.822], [0.393, 9.435, 6.214], [3.767, 2.085, 8.282], [6.037, 2.273, 5.75], [2.039, 2.406, 6.246], [8.977, 3.139, 8.019], [6.831, 1.205, 8.348], [2.947, 9.485, 10.994], [0.237, 0.528, 5.916], [6.647, 10.227, 7.727], [4.456, 2.57, 5.609], [3.451, 2.866, 6.865], [8.753, 8.461, 11.654], [1.895, 8.942, 5.773], [3.106, 3.908, 11.186], [9.952, 2.892, 6.737], [6.951, 3.549, 5.239], [3.434, 4.455, 7.147], [9.718, 8.455, 5.621], [8.378, 7.651, 6.156], [4.294, 2.878, 10.753], [1.827, 3.417, 10.3], [3.227, 8.516, 6.628], [8.536, 9.98, 12.15], [0.094, 5.225, 11.935], [2.661, 9.531, 12.536], [3.613, 6.975, 6.3], [4.854, 4.413, 14.632], [5.468, 6.466, 13.265], [6.135, 9.835, 6.23], [8.983, 5.857, 9.859], [0.512, 7.299, 9.066], [10.202, 7.839, 11.972], [0.296, 9.447, 7.828], [5.799, 5.492, 6.605], [6.149, 5.219, 14.05], [1.476, 9.564, 10.236], [1.321, -0.355, 21.292], [5.156, 8.399, 20.813], [9.141, 2.907, 18.476], [-0.048, -0.351, 22.765], [0.422, 9.691, 13.735], [9.158, 1.395, 22.392], [1.32, 6.645, 21.291], [9.158, 8.393, 22.395], [6.128, 4.923, 17.192], [0.054, 1.608, 14.512], [0.608, 8.674, 16.679], [0.996, 1.41, 17.082], [5.201, 6.648, 22.771], [7.302, 6.743, 17.117], [8.012, -0.355, 22.821], [4.899, 5.076, 18.758], [2.433, 1.395, 21.009], [10.359, 4.769, 18.646], [3.797, 3.331, 18.508], [4.009, 1.644, 16.701], [-0.047, 6.648, 22.766], [8.012, 3.146, 22.819], [3.905, 8.394, 22.396], [6.569, 6.645, 21.297], [7.16, 5.984, 15.101], [-0.095, 4.901, 20.808], [0.766, -0.062, 15.586], [7.681, 1.395, 21.009], [9.103, -0.282, 18.814], [8.538, 7.951, 18.3], [7.524, 3.368, 17.401], [1.32, 3.145, 21.292], [4.853, 8.434, 18.749], [8.012, 6.644, 22.822], [5.201, -0.353, 22.77], [7.681, 4.896, 21.008], [2.555, 3.518, 15.331], [5.037, 1.478, 18.541], [7.683, 8.394, 21.009], [5.201, 3.147, 22.771], [3.905, 4.894, 22.397], [0.666, 6.648, 19.07], [1.104, 3.076, 19.155], [3.906, 1.394, 22.398], [9.969, 0.77, 12.773], [8.701, 5.266, 17.599], [-0.094, 8.399, 20.809], [5.155, 4.9, 20.814], [3.807, 6.7, 18.461], [-0.048, 3.146, 22.764], [2.76, 3.146, 22.819], [1.523, 7.136, 13.522], [2.76, -0.089, 15.275], [10.341, 1.275, 18.764], [6.322, 3.188, 19.168], [6.57, -0.356, 21.298], [6.569, 9.834, 19.197], [6.658, 1.366, 17.32], [6.331, 6.656, 19.155], [2.76, -0.355, 22.82], [7.152, 9.962, 16.338], [-0.095, 1.4, 20.807], [2.434, 8.395, 21.005], [1.109, -0.367, 19.212], [9.157, 4.895, 22.394], [6.569, 3.146, 21.297], [5.154, 1.4, 20.813], [2.25, 3.008, 17.214], [9.69, 6.438, 14.224], [2.76, 6.645, 22.819], [0.005, 8.52, 18.596], [2.433, 4.895, 21.007], [1.017, 6.55, 15.71], [8.218, 2.994, 15.534], [5.802, 6.841, 10.78], [9.877, 4.98, 10.623], [6.303, 0.518, 12.726], [4.07, -0.271, 18.626], [8.941, 0.316, 15.923], [9.043, 1.68, 15.103], [7.968, 9.19, 19.087], [1.568, 8.711, 13.19], [8.264, 1.704, 13.452], [5.966, 8.374, 17.09], [7.836, 3.113, 14.01], [8.272, 7.046, 14.54], [5.603, 0.003, 15.147], [1.098, 4.701, 17.118]]}, "run_times": ["melt and quench of 2 cells with the learned potential PET-MAD, 64 runs (160 atoms): 3,147 to 11,234 s each on 4 vCPUs (AMD EPYC, Intel Xeon).", "r²SCAN relaxation, 128 runs (160 atoms): 100 to 1,109 s each on 16 vCPUs (AMD EPYC, Intel Xeon).", "HSE06 single point, 4 runs (160 atoms): 388 to 697 s each on 16 vCPUs (AMD EPYC, Intel Xeon)."]}